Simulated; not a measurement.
{"property": "the equilibrium shape of a monolayer island, and the repulsion between steps, from series of vicinal faces", "crystal": "RuAl, in the B2 structure", "terrace": "(110)", "series": ["Steps on RuAl(110), by the step's direction"], "method": "Plane-wave PAW DFT in VASP 6.6.1, in r²SCAN+rVV10, PBEsol, RPBE and LDA, with the datasets Al and Ru (made for PBE), a cutoff of 400 eV and 0.3 eV of first-order Methfessel–Paxton smearing, from which the energies are extrapolated to none. In rVV10, b is 11.95. PBEsol relaxed the atoms, keeping their symmetry, until no force passed 0.010 eV/Å, with rough real-space projectors and 12 to 40 k-points in the whole zone. Each method's energy is a single point on that structure, stretched to the method's own bulk lattice, on 55 to 190 k-points in PBEsol and as dense a mesh in the others. Each slab's energy includes a small correction for the truncation of its Ewald sum. The runs have no spin. There is no spin–orbit, zero-point or thermal term. No reconstruction was tried, though some real faces and edges have one. The slabs are about 18 Å thick.", "definitions": "A step's energy is that of a vicinal face, which is a regular staircase of steps one layer high, less that of its terraces, from flat slabs, for each length of step. Where an edge can end in several ways the lowest of those compared counts, with the chemical potentials midway between the pure elements' limits. Elastic and dipolar forces between steps add a strength over the squared width to the lone step's energy. The fit takes that form. Its ± adds in quadrature its standard error, from few points, and its change when the terraces' energy comes from the two flat slabs of the nearest thicknesses in place of a line through all. It leaves out other errors that the points share. These terraces are narrow, and electronic interactions, which can have either sign, may outweigh that term, so a strength isn't resolved if it's within about three errors of zero, or if the energies change little more with the width than in the numerical checks. The ratios and the shape use each step's widest terraces, and not the fit. The shape is Wulff's construction for a large island one layer high at 0 K, from these directions alone. At real temperatures kinks round its corners.", "known_errors": "This method missed our check against eight ratios of step energies from measured island shapes, which are at finite temperature. r²SCAN+rVV10's median error was 14% (PBEsol 12%, LDA 10%, RPBE 21%), against our mark of 5%, and 15% for guessing that all steps are alike. It was within 7% on Cu(111), Cu(100), Al(111) and Pb(111), and 22% high on Pt(111). Those figures are for Al's first slabs, which were 18 Å thick. At 24 Å, with a denser k-mesh and wider smearing, r²SCAN+rVV10's ratio for Al(111) goes from 3% low to 7% low, which puts the wrong step lowest. In PBEsol tests, steps' energies on Cu(111), Cu(100), Ru(0001), Mo(110) and Ir(111) stayed within ±1.5% in slabs 16 to 24 Å thick. Al's were up to 17% higher at 18 Å than at 24 Å with a denser k-mesh and wider smearing. From 24 to 36 Å, four of Al's then stayed within ±3%. One on Ir(110) varied by ±9% from 18 to 30 Å, one on Pb(100) by ±10% from 18 to 24 Å, and one on Pb(111) by ±13% from 18 to 36 Å. On wide terraces of Cu and Ag, a k-mesh 1.7 times as dense each way moved them by 1 to 3%. So a ratio within about 5% of one isn't resolved.", "steps": {"the step along [1-11]": {"vicinal_faces": ["(3 2 -1)", "(4 3 -1)", "(5 4 -1)", "(6 5 -1)"], "terraces'_widths_in_PBEsol_ang": [6.1, 8.5, 10.9, 13.4], "energies_meV_per_ang": {"r²SCAN+rVV10": [164.4, 167.8, 167.4, 168.6], "PBEsol": [157.9, 160.2, 158.8, 158.8], "RPBE": [136.9, 139.3, 138.1, 138.7], "LDA": [161.4, 163.5, 161.9, 161.9]}, "each_one's_largest_change_in_PBEsol_on_a_thinner_slab_or_a_coarser_k_mesh_meV_per_ang": [2.9, 4.6, 6.6, 8.1], "fitted_lone_step's_energy_meV_per_ang": {"r²SCAN+rVV10": "169.5 ± 3.4", "PBEsol": "159.6 ± 1.7", "RPBE": "139.3 ± 2.1", "LDA": "162.5 ± 1.6"}, "fitted_strength_of_repulsion_meV_ang": {"r²SCAN+rVV10": "-180 ± 91", "PBEsol": "-45 ± 73", "RPBE": "-77 ± 73", "LDA": "-22 ± 74"}}, "the step along [001]": {"vicinal_faces": ["(210)", "(320)", "(430)"], "terraces'_widths_in_PBEsol_ang": [6.3, 10.5, 14.7], "energies_meV_per_ang": {"r²SCAN+rVV10": [-89.6, -102.9, -103.4], "PBEsol": [-92.3, -104.9, -107.5], "RPBE": [-72.5, -84.7, -86.1], "LDA": [-104.9, -118.5, -121.7]}, "each_one's_largest_change_in_PBEsol_on_a_thinner_slab_or_a_coarser_k_mesh_meV_per_ang": [1.0, 1.8, 5.2], "fitted_lone_step's_energy_meV_per_ang": {"r²SCAN+rVV10": "-107.9 ± 3.8", "PBEsol": "-111.3 ± 0.8", "RPBE": "-90.0 ± 2.0", "LDA": "-125.7 ± 0.6"}, "fitted_strength_of_repulsion_meV_ang": {"r²SCAN+rVV10": "718 ± 157", "PBEsol": "754 ± 55", "RPBE": "710 ± 99", "LDA": "819 ± 44"}}, "the step along [1-10]": {"vicinal_faces": ["(2 2 -1)", "(3 3 -1)", "(4 4 -1)", "(5 5 -1)"], "terraces'_widths_in_PBEsol_ang": [6.0, 8.9, 11.9, 14.9], "energies_meV_per_ang": {"r²SCAN+rVV10": [57.9, 50.0, 50.6, 52.5], "PBEsol": [45.2, 38.0, 38.0, 38.1], "RPBE": [47.2, 40.4, 40.4, 41.3], "LDA": [35.8, 28.5, 28.5, 28.4]}, "each_one's_largest_change_in_PBEsol_on_a_thinner_slab_or_a_coarser_k_mesh_meV_per_ang": [3.7, 8.1, 11.3, 14.5], "fitted_lone_step's_energy_meV_per_ang": {"r²SCAN+rVV10": "49.1 ± 3.9", "PBEsol": "35.6 ± 1.5", "RPBE": "38.6 ± 2.2", "LDA": "26.0 ± 1.4"}, "fitted_strength_of_repulsion_meV_ang": {"r²SCAN+rVV10": "280 ± 154", "PBEsol": "319 ± 79", "RPBE": "288 ± 101", "LDA": "327 ± 75"}}}, "lowest_step": {"r²SCAN+rVV10": "the step along [001]", "PBEsol": "the step along [001]", "RPBE": "the step along [001]", "LDA": "the step along [001]"}, "bulk_lattices_ang": {"r²SCAN+rVV10": {"a": 2.981}, "PBEsol": {"a": 2.978}, "RPBE": {"a": 3.02}, "LDA": {"a": 2.961}}, "doubts": ["Some of these results are doubtful; see the notes after them."], "notes_on_the_results": {"doubts": ["Of the (3 2 -1) face: In r²SCAN+rVV10, spin lowers the thinner slab by 47 meV for each period of step, so that method's values, which are without spin, aren't of its lowest state. The other methods weren't tried with spin.", "Of the (4 3 -1) face: In r²SCAN+rVV10, spin lowers the thinner slab by 26 meV for each period of step, so that method's values, which are without spin, aren't of its lowest state. The other methods weren't tried with spin.", "Of the (5 4 -1) face: In r²SCAN+rVV10, spin lowers the thinner slab by 27 meV for each period of step, so that method's values, which are without spin, aren't of its lowest state. The other methods weren't tried with spin.", "Of the (6 5 -1) face: In r²SCAN+rVV10, spin lowers the thinner slab by 32 meV for each period of step, so that method's values, which are without spin, aren't of its lowest state. The other methods weren't tried with spin.", "Of the (210) face: The energy is negative in r²SCAN+rVV10, PBEsol, RPBE and LDA, by which the unreconstructed terrace may be unstable against forming steps.", "Of the (320) face: The energy is negative in r²SCAN+rVV10, PBEsol, RPBE and LDA, by which the unreconstructed terrace may be unstable against forming steps.", "Of the (430) face: The energy is negative in r²SCAN+rVV10, PBEsol, RPBE and LDA, by which the unreconstructed terrace may be unstable against forming steps.", "Of the (3 3 -1) face: A numerical check moves PBEsol's 160 meV by 34 meV, so the values may be off by about as much.", "Of the (4 4 -1) face: A numerical check moves PBEsol's 160 meV by 47 meV, so the values may be off by about as much.", "Of the (5 5 -1) face: A numerical check moves PBEsol's 160 meV by 61 meV, so the values may be off by about as much.", "The steps around some island would cost no energy in r²SCAN+rVV10, PBEsol, RPBE and LDA, so no shape is given there."]}, "run_times": ["r²SCAN+rVV10 fit of a bulk lattice, in VASP, 3 runs (1 to 2 atoms): 104 to 517 s each on 16 vCPUs (AMD EPYC).", "PBEsol fit of a bulk lattice, in VASP, 3 runs (1 to 2 atoms): 15 to 189 s each on 16 vCPUs (AMD EPYC).", "RPBE fit of a bulk lattice, in VASP, 3 runs (1 to 2 atoms): 18 to 158 s each on 16 vCPUs (AMD EPYC, Intel Xeon).", "LDA fit of a bulk lattice, in VASP, 3 runs (1 to 2 atoms): 18 to 156 s each on 16 vCPUs (AMD EPYC).", "PBEsol relaxation of a slab, in VASP, 29 runs (31 to 94 atoms): 212 to 1,546 s each on 32 vCPUs (AMD EPYC, Intel Xeon).", "r²SCAN+rVV10 single point of a slab, in VASP, 40 runs (31 to 94 atoms): 104 to 13,766 s each on 32 vCPUs (AMD EPYC, Intel Xeon).", "PBEsol relaxation of a slab, in VASP, 16 runs (8 to 30 atoms): 111 to 1,452 s each on 16 vCPUs (AMD EPYC, Intel Xeon).", "r²SCAN+rVV10 single point of a slab, in VASP, 23 runs (8 to 30 atoms): 128 to 4,839 s each on 16 vCPUs (AMD EPYC, Intel Xeon).", "PBEsol single point of a slab, in VASP, 45 runs (31 to 94 atoms): 240 to 3,627 s each on 32 vCPUs (AMD EPYC, Intel Xeon).", "PBEsol single point of a slab, in VASP, 18 runs (8 to 30 atoms): 144 to 1,355 s each on 16 vCPUs (AMD EPYC, Intel Xeon).", "RPBE single point of a slab, in VASP, 16 runs (35 to 94 atoms): 423 to 3,429 s each on 32 vCPUs (AMD EPYC, Intel Xeon).", "RPBE single point of a slab, in VASP, 11 runs (8 to 25 atoms): 93 to 2,835 s each on 16 vCPUs (AMD EPYC, Intel Xeon).", "LDA single point of a slab, in VASP, 16 runs (35 to 94 atoms): 321 to 3,123 s each on 32 vCPUs (AMD EPYC, Intel Xeon).", "LDA single point of a slab, in VASP, 11 runs (8 to 25 atoms): 147 to 1,608 s each on 16 vCPUs (AMD EPYC, Intel Xeon)."]}